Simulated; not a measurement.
{"formula": "NaCa3RuO6", "space_group": "R-3c", "property": "lattice thermal conductivity", "of": {"temperature_K": 300}, "method": {"name": "the phonons' Boltzmann equation with three-phonon, four-phonon and isotope scattering but none by spins, and wave-like tunnelling between branches, on forces from r²SCAN", "program": "The DFT code, phono3py 4.13 and FourPhonon 1.3, with our own scripts for the force constants", "known_error": "In our test of r²SCAN near 300 K on 44 crystals that are bonded in three dimensions, it lay typically 13% above single crystals' measured values and 50% above polycrystals', and one in ten was off by a factor of 2. None of those was a metal or a magnet, or held hydrogen."}, "notes": ["The crystal is taken as perfectly ordered, and any mixing of its elements on one kind of site, as in a solid solution, would usually lower the conductivity, and greatly if their masses differ widely.", "The conductivity is a mean over directions, for the perfect lattice as it is at 0 K, whether or not that survives to this temperature.", "The force constants were fitted to the forces in 64 randomly displaced supercells, with Born charges found by perturbation theory with PBEsol+U, on the crystal as relaxed in that, with a U of 3.5 eV on Ru.", "The forces are those of the antiferromagnetic state that was calculated, at 0 K. Heat that the spins carry is left out, and so is their scattering of phonons. That scattering would lower the lattice's part, above all where the spins are disordered. In our test at 300 K, MnF₂, MnO and MnTe, and NiO and Fe₂O₃ with a U, came out at 0.7 to 1.4 times their measured conductivities, but Cr₂O₃ at 3.4 times.", "The strongest bonds set the cubic forces' share, which says little of a loosely held atom.", "The carriers' medians are weighted by the heat that each mode carries, and that of the free path needn't be the product of the other two. These medians follow whichever modes still carry the heat, so more scattering can raise them.", "Branches are counted from the lowest at each wavevector.", "The phonons' mesh has 375 wavevectors, and a listed mode's share of the heat is that of all its equivalent wavevectors together. The modes nearest Γ also stand for the longer waves that the mesh misses, so their shares, and those of the lowest frequencies, depend on the mesh.", "Tunnelling between branches is in the conductivity, and is left out of the shares of the heat and of the medians.", "The heat capacity and the diffusivity too are the vibrations' alone.", "Wavevectors q are in the reciprocal axes of the conventional cell.", "The remaining notes are on the crystal's structure and ground state.", "r²SCAN can choose the wrong magnetic order, or give one to a crystal that really has none."], "caution": "The crystal's structure or ground state is in some doubt; see the notes after the results.", "values": {"conductivity_W_per_m_K": 4.7, "conductivity_by_axis_W_per_m_K": {"a": 4.3, "b": 4.3, "c": 5.5}, "isotopically_pure_conductivity_W_per_m_K": 4.7, "conductivity_in_100_nm_grains_W_per_m_K": 3.7, "conductivity_by_axis_within_one_100_nm_grain_W_per_m_K": {"a": 3.4, "b": 3.4, "c": 4.3}, "frequency_below_which_heat_is_carried_in_100_nm_grains_cm-1": {"50%": 97, "90%": 255}, "percent_of_heat_by_the_lowest_three_branches_in_100_nm_grains": 64, "lattice_thermal_diffusivity_mm2_per_s": 1.7, "isochoric_heat_capacity_MJ_per_m3_K": 2.7, "heat_carriers": {"median_free_path_nm": 23, "median_speed_km_per_s": 3.6, "median_lifetime_ps": 4.9, "percent_of_heat_capacity_that_carries_half_the_heat": 0.9}, "frequency_below_which_heat_is_carried_cm-1": {"50%": 79, "90%": 220}, "percent_of_heat_by_frequency_cm-1": {"0 to 50": 22, "50 to 100": 39, "100 to 150": 22, "150 to 200": 6, "200 to 250": 4, "250 to 300": 2, "300 to 350": 2, "over 350": 4}, "percent_of_heat_by_branch": {"1": 22, "2": 24, "3": 26, "4": 5, "5": 3, "6": 1, "7 to 66": 19}, "modes_that_carry_the_most_heat": [{"branch": 3, "at": "q = (1/5, 0, 0)", "equivalent_wavevectors": 6, "frequency_cm-1": 55, "speed_km_per_s": 6.4, "lifetime_ps": 13, "percent_of_heat": 6.2}, {"branch": 1, "at": "q = (1/5, 0, 0)", "equivalent_wavevectors": 6, "frequency_cm-1": 29, "speed_km_per_s": 3.5, "lifetime_ps": 28, "percent_of_heat": 3.8}, {"branch": 3, "at": "q = (0, 0, 1/5)", "equivalent_wavevectors": 2, "frequency_cm-1": 43, "speed_km_per_s": 7.2, "lifetime_ps": 24, "percent_of_heat": 3.3}, {"branch": 3, "at": "q = (1/5, 0, 1/5)", "equivalent_wavevectors": 6, "frequency_cm-1": 71, "speed_km_per_s": 6.5, "lifetime_ps": 8.1, "percent_of_heat": 3.1}, {"branch": 2, "at": "q = (0, 1/5, 1/5)", "equivalent_wavevectors": 6, "frequency_cm-1": 41, "speed_km_per_s": 4.0, "lifetime_ps": 20, "percent_of_heat": 2.9}, {"branch": 2, "at": "q = (1/5, 0, 1/5)", "equivalent_wavevectors": 6, "frequency_cm-1": 41, "speed_km_per_s": 3.9, "lifetime_ps": 20, "percent_of_heat": 2.8}, {"branch": 2, "at": "q = (1/5, 0, 0)", "equivalent_wavevectors": 6, "frequency_cm-1": 35, "speed_km_per_s": 4.0, "lifetime_ps": 15, "percent_of_heat": 2.8}, {"branch": 3, "at": "q = (0, 1/5, 1/5)", "equivalent_wavevectors": 6, "frequency_cm-1": 69, "speed_km_per_s": 6.5, "lifetime_ps": 6.9, "percent_of_heat": 2.6}], "heat_capacity_weighted_anharmonic_linewidth_percent_of_frequency": 2.0, "cubic_forces_at_classical_thermal_displacements_percent_of_harmonic": 16, "four_phonon_percent_of_heat_carrying_phonons_scattering": 7, "tunnelling_percent_of_conductivity": 11}, "structure": {"cell": {"a": 9.209, "c": 11.133}, "sites": [["Na", "6a", 0, 0, 0.25], ["Ca", "18e", 0.3557, 0, 0.25], ["Ru", "6b", 0, 0, 0], ["O", "36f", 0.0309, 0.1886, 0.3999]], "relaxed_in": "r²SCAN", "starting_structure": "a calculated one from the Materials Project"}, "ground_state": {"method": "r²SCAN", "program": "dft", "energy_above_hull_meV_per_atom": 0, "magnetic_order": "antiferromagnetic"}, "notes_on_the_results": {"notes": ["The conductivity would be 7% higher without four-phonon scattering, and unchanged in the relaxation-time approximation.", "Our own correction for the longest sound waves, which phono3py's mesh samples poorly, gives 12% of the conductivity.", "The grains' walls are taken to scatter every phonon. The conductivity in grains includes 0.51 W/(m K) of tunnelling, which was calculated again with the walls' scattering added to the modes' widths. The values by axis within one grain include tunnelling.", "Tunnelling isn't calculated again for the mean values without four-phonon scattering and with one isotope of each element, but is held at 0.51 W/(m K).", "By the fitted force constants, the lowest optical mode at Γ is 135 cm⁻¹, moving the atoms mostly perpendicular to c, with 45% of its kinetic energy on Na, 32% on O and 23% on Ca; and the lowest mode of the waves that double the cell, at q = (1/2, 0, 1/2), is 88 cm⁻¹, moving the atoms mostly perpendicular to c, with 34% of its kinetic energy on Ca, 29% on O, 25% on Ru and 11% on Na. A mode can be low because its atoms are heavy, so these shares needn't show which atom is held most loosely.", "A separate calculation of its harmonic spectrum, by frozen waves, found no imaginary mode at its own wavevectors.", "The remaining notes are on the crystal's structure and ground state.", "Without a U, the gap in r²SCAN of a compound with moments on an open d shell can be several times too narrow.", "The ground state leaves out spin–orbit coupling, which is strong on Ru, and can change or remove the moments, and with them the order and any gap."]}, "run_times": {"this_property": ["Drawing of randomly displaced supercells: 3 s on 4 vCPUs (AMD EPYC).", "r²SCAN single point, 47 runs (spin-polarised): from 34 s (66 atoms, 2×2×2 k-mesh) to 9.1 min (110 atoms, 9 k-points) on 4 vCPUs, summing to 97 min.", "r²SCAN single point, 12 runs (spin-polarised): from 3 s (88 atoms, 6 k-points) to 5 s (110 atoms, 12 k-points) on one H100 GPU, summing to 49 s.", "r²SCAN single point, 9 runs (spin-polarised): from 15 s (88 atoms, 4 k-points) to 80 s (110 atoms, 2×2×2 k-mesh) on 16 vCPUs, summing to 6.5 min.", "PBEsol+U single point (22 atoms, 32 k-points, spin-polarised): 12 s on 4 vCPUs (Intel Xeon).", "PBEsol+U single point (22 atoms, 128 k-points, spin-polarised): 3 s on one H100 GPU.", "PBEsol+U relaxation (22 atoms, 32 k-points, spin-polarised, 6 steps): 22 s on 4 vCPUs (Intel Xeon).", "PBEsol+U single point with band energies, 2 runs (22 atoms, 128 k-points, spin-polarised): 20 s (bands at 13 k-points) and 83 s (bands at 46 k-points) on 4 vCPUs.", "PBEsol+U DFPT permittivity and Born charges with their ground state (22 atoms, 54 k-points, 96-point k-mesh for the field's response in a reduced basis, spin-polarised): 1.9 min on one H100 GPU.", "phono3py and FourPhonon, phonon Boltzmann transport with three-phonon scattering and randomly sampled four-phonon processes, after a fit of force constants to given forces (22 atoms, 375 three-phonon q-points): 7.1 min on 16 vCPUs (AMD EPYC).", "Together these used 10 vCPU-hours and 2.8 min of an H100."]}}